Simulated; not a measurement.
{"formula": "Na2SrNpBr8", "space_group": "P2/m", "property": "relaxed structure and formation energy", "method": {"name": "r²SCAN+rVV10", "program": "dft", "known_error": "On compounds of Pa to Cm in our tests, with or without rVV10, it missed over 50 measured formation enthalpies by 0.07 to 0.08 eV per atom and 147 volumes by 2.2% on average."}, "notes": ["A learned potential took the relaxation's first steps, and DFT finished it. No distortion of lower symmetry was looked for, except any that an order of spins or orbitals brings, so the crystal may be unstable against one.", "The values with spin–orbit coupling rest on a further run, with no atom moved and the spins started along c. All the others leave it out. With Pa to Cm we haven't tested the coupling's effect on the formation energy against measurement, and it can differ much between functionals and between programs.", "The hull is built from a list of measured and predicted phases of these elements, in the same method. Most of those were relaxed by a learned potential and then loosely by DFT, which in a few left the potential's cell as it was.", "In our tests the cohesive energies of Th to Cm missed by up to 1 eV per atom.", "A label such as Br1 counts that element's sites, in the structure's order.", "Our list of phases has no other structure of this formula, so none was compared.", "A partly filled 5f shell has several states in r²SCAN, and a calculation can end in one that is up to 0.1 eV per atom above the lowest, with another gap and another ranking of the magnetic orders.", "The moments on neptunium are the spins alone, without the orbital moment, which opposes the spin and is usually as large or larger. The real moments on neptunium, and their order, may be quite different, or they may vanish.", "Neptunium has no stable isotope, so this crystal is radioactive.", "r²SCAN+rVV10 can choose the wrong magnetic order, or give one to a crystal that really has none."], "caution": "Some of these results are doubtful; see the notes after them.", "structure": {"cell": {"a": 6.536, "b": 8.811, "c": 6.976, "beta": 91.8}, "sites": [["Na", "2i", 0, 0.241, 0], ["Sr", "1g", 0.5, 0, 0.5], ["Np", "1h", 0.5, 0.5, 0.5], ["Br", "2m", 0.2378, 0, 0.1547], ["Br", "2n", 0.2559, 0.5, 0.1702], ["Br", "4o", 0.2572, 0.2752, 0.6549]], "relaxed_in": "r²SCAN+rVV10", "before_relaxation": {"source": "a calculated one from the Alexandria database", "space_group": "P2/m", "cell": {"a": 6.886, "b": 9.01, "c": 7.116, "beta": 93.19}, "sites": [["Na", "2i", 0, 0.2378, 0], ["Sr", "1g", 0.5, 0, 0.5], ["Np", "1h", 0.5, 0.5, 0.5], ["Br", "2m", 0.2255, 0, 0.167], ["Br", "2n", 0.2425, 0.5, 0.1864], ["Br", "4o", 0.2813, 0.2766, 0.66]]}}, "values": {"formation_energy_eV_per_atom": -1.826, "energy_above_hull_meV_per_atom": 59, "cohesive_energy_eV_per_atom": 3.57, "band_gap_eV": 1.15, "gap_is_direct": false, "least_direct_gap_eV": 1.19, "density_g_per_cm3": 4.18, "volume_Å3_per_atom": 33.46, "magnetic_order": "ferromagnetic", "kind_of_order_is_decided_in_this_method": false, "net_moment_μB_per_formula_unit": 3.0, "formation_energy_with_spin_orbit_eV_per_atom": -1.836, "band_gap_with_spin_orbit_eV": 1.27, "dimensions_of_bonding": 3, "is_polar": false, "nearest_neighbours_Å": {"Np–Br": 2.76, "Na–Br": 2.83, "Sr–Br": 2.91}, "neighbours": {"Na": "6 Br (2 at 2.83, 2 at 2.99 and 2 at 3.05 Å) [NaBr₆ octahedron, angles 83 to 97°]", "Sr": "6 Br (2 at 2.91 and 4 at 3.11 Å) [SrBr₆ octahedron, angles 78 to 102°]", "Np": "6 Br (2 at 2.76 and 4 at 2.78 Å) [NpBr₆ octahedron]", "Br1": "2 Na at 2.83 Å and 1 Sr at 2.91 Å", "Br2": "1 Np at 2.76 Å and 2 Na at 3.05 Å", "Br3": "1 Np at 2.78 Å, 1 Na at 2.99 Å and 1 Sr at 3.11 Å"}, "lowest_mixture_of_other_formulas": [{"formula": "Na2NpBr6", "space_group": "P-3m1", "share_of_atoms": 0.75, "formation_energy_eV_per_atom": -1.706, "structure_is_by_analogy": true}, {"formula": "SrBr2", "space_group": "P4/n", "share_of_atoms": 0.25, "formation_energy_eV_per_atom": -2.424, "structure_is_from": "the Materials Project"}], "energy_above_that_mixture_meV_per_atom": 59}, "notes_on_the_results": {"notes": ["Another state ties with parallel spins, which are shown by convention.", "The lowest orders that were compared lie within 1 meV per magnetic atom of each other, so in this method the crystal would order only below about 10 K, if at all, unless other pairs of spins couple more strongly.", "Through its 6 Br, Na shares edges with 2 Na, and corners with 4 Sr and 4 Np. Through its 6 Br, Sr shares edges with 2 Np, and corners with 8 Na. Through its 6 Br, Np shares edges with 2 Sr, and corners with 8 Na.", "The formation energy is relative to bcc Na, fcc Sr (ferromagnetic in r²SCAN+rVV10, unlike the real metal; the moments lower that metal by about 8 meV per Sr atom), α-Np and solid Br₂.", "The magnetic order is undecided, since the lowest states are too close to rank with confidence.", "The gap depends on the order: in r²SCAN+rVV10 and on the same k-points, another state, with opposed spins and no net moment, has a gap that is 0.06 eV wider.", "The band gap is indirect, from Γ to the zone-boundary point k = (0, 0.5, 0). Both edges of the gap belong to the majority spin. The least direct gap within one spin lies at Γ. r²SCAN puts the filled 5f levels of neptunium too high and the empty ones too low, so the real gap may be much wider than r²SCAN's, as it was by 1.5 to 2 eV in our tests of three dioxides. Here k is in the reciprocal axes of the conventional cell."]}, "run_times": {"relaxation_and_ground_state": ["The learned potential PET-OMat, first guess at the structure, which DFT may not use (12 atoms): 16 s on 4 vCPUs (AMD EPYC).", "r²SCAN+rVV10 single point, 4 runs (12 atoms): from 47 s (24 k-points, light settings) to 97 s (24 k-points, spin-polarised) on 4 vCPUs (Intel Xeon), summing to 4.3 min.", "r²SCAN+rVV10 single point, 12 runs (spin-polarised): from 22 s (12 atoms, 36 k-points, light settings) to 97 s (24 atoms, 54 k-points) on 16 vCPUs (Intel Xeon), summing to 13 min.", "r²SCAN+rVV10 relaxation (12 atoms, 24 k-points, spin-polarised, 12 steps): 4.0 min on 16 vCPUs (Intel Xeon).", "r²SCAN+rVV10 single point with band energies, 3 runs (12 atoms, spin-polarised): from 48 s (16 k-points, bands at 12 k-points) to 2.0 min (108 k-points, bands at 69 k-points) on 16 vCPUs (Intel Xeon), summing to 4.2 min.", "r²SCAN+rVV10+SOC single point with band energies, 2 runs (12 atoms, 16 k-points): 3.0 min (bands at 12 k-points) and 18 min (with a search for the band edges over many further k-points) on 16 vCPUs (Intel Xeon).", "Together these used 11 vCPU-hours."]}}